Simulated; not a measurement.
{"formula": "IrPtB", "space_group": "P2_1/m", "property": "Mössbauer parameters", "of": {"nucleus": "193Ir"}, "method": {"name": "r²SCAN", "program": "dft", "known_error": "These runs use's own PAW data, which differ from the ground state's."}, "notes": ["Spin–orbit coupling is left out, which can move the gradients at and beside Ir and Pt. In our tests it moved some heavy elements' by next to nothing, and Bi's in Bi₂Se₃ by over half."], "caution": "The crystal's structure or ground state is in some doubt; see the notes after the results.", "values": {"sites": {"Ir": {"isomer_shift_mm_per_s": -0.08, "quadrupole_splitting_mm_per_s": 0.58, "Vzz_1e21_V_per_m2": 3.52, "asymmetry": 0.67, "Vzz_axis": "along b"}}}, "structure": {"cell": {"a": 4.752, "b": 2.834, "c": 5.682, "beta": 90.1}, "sites": [["Ir", "2e", 0.243, 0.25, 0.4973], ["Pt", "2e", 0.2451, 0.25, 0.9999], ["B", "2e", 0.5902, 0.25, 0.2588]], "relaxed_in": "r²SCAN", "starting_structure": "a calculated one from the Alexandria database"}, "ground_state": {"method": "r²SCAN", "program": "dft", "energy_above_hull_meV_per_atom": 62, "magnetic_order": "none"}, "notes_on_the_results": {"notes": ["The parameters are for atoms at rest. Velocities are for the γ ray of 73 keV. The splitting has the sign of eQVzz, for the ground level's tabulated quadrupole moment Q of +751 mb (Stone, IAEA, INDC(NDS)-0833, 2021).", "At Ir, a coarser mesh of k-points changes the quadrupole splitting by 0.07 mm/s.", "By Löwdin's projections in the DFT code, Ir's d orbitals hold 7.85 electrons, and dxy + dx²−y² − (dxz + dyz)/2 − dz² is +0.06, with z along the axis of Vzz. These counts move charge from anions to cations, so they compare only between sites with like neighbours, and to about 0.03 electron. A positive imbalance makes Vzz more positive, but uneven p orbitals, which aren't counted, often outweigh it.", "The isomer shift is against Ir metal, from the density at the nucleus by a straight line that is fitted to the measured shifts of 7 sites. So few sites make the known error itself unsure, and five of them are complex ions, which we calculated in salts of our own choice.", "The remaining notes are on the crystal's structure and ground state.", "The crystal lies 62 meV per atom above another structure of this formula, one from our own calculations in space group Fddd."]}, "run_times": {"this_property": ["r²SCAN single point with electric field gradients (6 atoms, 4,800 k-points): 1.7 min on 4 vCPUs (Intel Xeon).", "r²SCAN single point with electric field gradients on a coarser k-mesh as a check (6 atoms, 2,304 k-points): 42 s on 4 vCPUs (Intel Xeon).", "r²SCAN single point (6 atoms, 1,120 k-points): 60 s on 4 vCPUs (Intel Xeon).", "Together these used 14 vCPU-minutes."]}}